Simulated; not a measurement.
{"series": "added Br (1 for each (1×1) cell), on bare fcc (100) faces of the class: metal", "what_changes": "the material, and with it the slab's cell and thickness", "about": "These values are gathered from the members' own records, and the series may have further members that aren't given here. A pair of members is compared in the methods that have both. The methods disagree on it if two put it in opposite orders, each by more than any stated margin, and it's otherwise too close to tell if one is within that margin. Signs are counted likewise. A percentage is null where the mean size is within the margin. Agreement between methods doesn't show that they're right.", "quantities": [{"quantity": "the mean energy of 1/2 Br₂(g) → Br(surface), in eV", "methods_and_checks": ["r²SCAN+rVV10, on the lowest structures that a search on learned potentials and DFT's relaxations found. A mean or a change counts from the starting surface. RPBE and rev-vdW-DF2 are single points on the r²SCAN+rVV10 structures and lattice, and of those only rev-vdW-DF2 has dispersion. The cell keeps the untreated lattice, so a modified layer can be strained. Energies have no zero-point, thermal or spin–orbit terms, and none is a barrier. Against measurements, r²SCAN+rVV10 overbound atoms on metals by a mean 12% of their bonds (28% for halogens), where RPBE erred by 5%, and its shifts of levels were off by 38%. Both missed our marks."], "members": [{"member": "bare Ag(100), at 12.0 per nm²", "note": "Back bonds broken in the cell: 57. Added atoms that lie beneath a neighbour: 7. Atoms other than H, N, O, S and halogens that lie over 1.2 Å from the starting places that they best match: 10 Ag (up to 4.9 Å; 10 lifted by over 1.5 Å, and at most 3.2). With so many moved, another matching of the atoms could give far fewer broken and new bonds. New bonds among the surface's own atoms: 9 Ag–Ag.", "r²SCAN+rVV10": -1.5, "RPBE": -0.83, "rev-vdW-DF2": -1.22}, {"member": "bare Al(100), at 12.6 per nm²", "note": "Back bonds broken in the cell: 40. Added atoms that lie beneath a neighbour: 4. Atoms other than H, N, O, S and halogens that lie over 1.2 Å from the starting places that they best match: 6 Al (up to 4.9 Å; 6 lifted by over 1.5 Å, and at most 3.9). New bonds among the surface's own atoms: 6 Al–Al.", "r²SCAN+rVV10": -1.95, "RPBE": -1.4, "rev-vdW-DF2": -1.78}, {"member": "bare Au(100), at 11.9 per nm²", "note": "Back bonds broken in the cell: 26. Added atoms that lie beneath a neighbour: 2. Atoms other than H, N, O, S and halogens that lie over 1.2 Å from the starting places that they best match: 4 Au (up to 7.9 Å; 4 lifted by over 1.5 Å, and at most 5.6). New bonds among the surface's own atoms: 3 Au–Au.", "r²SCAN+rVV10": -0.93, "RPBE": -0.38, "rev-vdW-DF2": -0.77}, {"member": "bare Cu(100), at 15.8 per nm²", "note": "Back bonds broken in the cell: 56. Added atoms that lie beneath a neighbour: 6. Atoms other than H, N, O, S and halogens that lie over 1.2 Å from the starting places that they best match: 8 Cu (up to 5.9 Å; 8 lifted by over 1.5 Å, and at most 4.4). With so many moved, another matching of the atoms could give far fewer broken and new bonds.", "r²SCAN+rVV10": -1.4, "RPBE": -0.79, "rev-vdW-DF2": -1.18}, {"member": "bare Ir(100), at 13.6 per nm²", "note": "Back bonds broken in the cell: 16. Added atoms that lie beneath a neighbour: 5. Atoms other than H, N, O, S and halogens that lie over 1.2 Å from the starting places that they best match: 2 Ir (up to 6.8 Å; 2 lifted by over 1.5 Å, and at most 3.7). New bonds among the surface's own atoms: 1 Ir–Ir.", "r²SCAN+rVV10": -1.35, "RPBE": -0.63, "rev-vdW-DF2": -1.16}, {"member": "bare Pd(100), at 13.2 per nm²", "note": "Back bonds broken in the cell: 35. Added atoms that lie beneath a neighbour: 1. Atoms other than H, N, O, S and halogens that lie over 1.2 Å from the starting places that they best match: 5 Pd (up to 6.8 Å; 5 lifted by over 1.5 Å, and at most 5.0). New bonds among the surface's own atoms: 1 Pd–Pd. Its own record lists a doubt.", "r²SCAN+rVV10": -1.37, "RPBE": -0.72, "rev-vdW-DF2": -1.17}, {"member": "bare Rh(100), at 13.9 per nm²", "note": "Back bonds broken in the cell: 32. Added atoms that lie beneath a neighbour: 4. Atoms other than H, N, O, S and halogens that lie over 1.2 Å from the starting places that they best match: 4 Rh (up to 5.9 Å; 4 lifted by over 1.5 Å, and at most 4.2). Its own record lists a doubt.", "r²SCAN+rVV10": -1.5, "RPBE": -0.83, "rev-vdW-DF2": -1.24}], "agreement": {"margin": 0.03, "all methods": {"on_each_member's_sign": {"agree": 7, "disagree": 0}, "on_each_pair's_order": {"agree": 17, "disagree": 0, "too_close_to_tell": 4}}, "RPBE against r²SCAN+rVV10": {"on_each_member's_sign": {"agree": 7, "disagree": 0}, "on_each_pair's_order": {"agree": 18, "disagree": 0, "too_close_to_tell": 3}, "mean_difference": 0.631, "mean_absolute_difference_as_percent_of_the_mean_size": 44.2, "mean_absolute_difference_in_changes_between_members_as_percent_of_their_mean_size": 23.2}, "rev-vdW-DF2 against r²SCAN+rVV10": {"on_each_member's_sign": {"agree": 7, "disagree": 0}, "on_each_pair's_order": {"agree": 17, "disagree": 0, "too_close_to_tell": 4}, "mean_difference": 0.211, "mean_absolute_difference_as_percent_of_the_mean_size": 14.8, "mean_absolute_difference_in_changes_between_members_as_percent_of_their_mean_size": 16.3}}}, {"quantity": "the change of the work function, in eV", "methods_and_checks": ["r²SCAN+rVV10, on the lowest structures that a search on learned potentials and DFT's relaxations found. A mean or a change counts from the starting surface. RPBE and rev-vdW-DF2 are single points on the r²SCAN+rVV10 structures and lattice, and of those only rev-vdW-DF2 has dispersion. The cell keeps the untreated lattice, so a modified layer can be strained. Energies have no zero-point, thermal or spin–orbit terms, and none is a barrier. Against measurements, r²SCAN+rVV10 overbound atoms on metals by a mean 12% of their bonds (28% for halogens), where RPBE erred by 5%, and its shifts of levels were off by 38%. Both missed our marks. A rebuilt layer's shift of levels depends on the structure that its search ended in, which all the methods share. In 76 such layers a second search moved it by a mean 22% (0.24 eV) in r²SCAN+rVV10, and by up to 2 eV, with a change of sign. It moved 78 plain overlayers' shifts by a mean 4%, and seven of those by 0.05 to 0.5 eV."], "members": [{"member": "bare Ag(100), at 12.0 per nm²", "r²SCAN+rVV10": 1.32, "RPBE": 1.25, "rev-vdW-DF2": 1.1}, {"member": "bare Al(100), at 12.6 per nm²", "r²SCAN+rVV10": 1.05, "RPBE": 1.02, "rev-vdW-DF2": 1.05}, {"member": "bare Au(100), at 11.9 per nm²", "r²SCAN+rVV10": 0.79, "RPBE": 0.8, "rev-vdW-DF2": 0.6}, {"member": "bare Cu(100), at 15.8 per nm²", "r²SCAN+rVV10": 0.96, "RPBE": 0.89, "rev-vdW-DF2": 0.81}, {"member": "bare Ir(100), at 13.6 per nm²", "r²SCAN+rVV10": 0.34, "RPBE": 0.3, "rev-vdW-DF2": 0.15}, {"member": "bare Pd(100), at 13.2 per nm²", "note": "Its own record lists a doubt.", "r²SCAN+rVV10": 0.33, "RPBE": 0.27, "rev-vdW-DF2": 0.09}, {"member": "bare Rh(100), at 13.9 per nm²", "note": "Its own record lists a doubt.", "r²SCAN+rVV10": 0.32, "RPBE": 0.39, "rev-vdW-DF2": 0.26}], "agreement": {"margin": 0.03, "all methods": {"on_each_member's_sign": {"agree": 7, "disagree": 0}, "on_each_pair's_order": {"agree": 18, "disagree": 0, "too_close_to_tell": 3}}, "RPBE against r²SCAN+rVV10": {"on_each_member's_sign": {"agree": 7, "disagree": 0}, "on_each_pair's_order": {"agree": 18, "disagree": 0, "too_close_to_tell": 3}, "mean_difference": -0.0271, "mean_absolute_difference_as_percent_of_the_mean_size": 6.8, "mean_absolute_difference_in_changes_between_members_as_percent_of_their_mean_size": 12.1}, "rev-vdW-DF2 against r²SCAN+rVV10": {"on_each_member's_sign": {"agree": 7, "disagree": 0}, "on_each_pair's_order": {"agree": 18, "disagree": 0, "too_close_to_tell": 3}, "mean_difference": -0.15, "mean_absolute_difference_as_percent_of_the_mean_size": 20.5, "mean_absolute_difference_in_changes_between_members_as_percent_of_their_mean_size": 21.3}}}]}